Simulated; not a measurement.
{"formula": "MgSO4·5H2O", "space_group": "P-1", "property": "Seebeck coefficient against doping and temperature", "of": {"carriers": "holes"}, "method": {"name": "Boltzmann equation at a constant relaxation time, on HSE06's bands with spin–orbit coupling, as our own script fitted them to its levels and r²SCAN's", "program": "The DFT code and BoltzTraP2 26.3.1", "known_error": "In our only tests with gaps over 1 eV in r²SCAN, on three oxides and TiCoSb, whose gaps reach 2.2 eV, it fell short of all 14 measured coefficients, typically by a third. Our checks add no k-points between the lines that a note describes, so a value can occasionally be off by several times what they show, above all where many bands cross near an edge, as in a supercell."}, "notes": ["Each mass is that of one parabolic band with as many holes and the same conductivity or Seebeck coefficient.", "The values without an axis are for grains of all orientations side by side. In so low a symmetry the axes are the conductivity's principal ones, which are found anew at each doping and temperature.", "While one sign of carrier conducts, the coefficient depends on how the relaxation time changes with energy, and not on its length. The second set of values has scattering in proportion to the density of states, which in doped crystals missed measurements by more, nearly always falling short, and sometimes had the wrong sign.", "Doping only moves the Fermi level in the static crystal's bands, which is crude at 10²¹ per cm³. Phonon drag and polarons are left out, and whether the crystal can be so doped or so heated isn't calculated.", "The remaining notes are on the crystal's structure and ground state.", "The gap in r²SCAN+rVV10 is typically 20 to 30% too narrow, by our tests."], "caution": "Some of these results are doubtful; see the notes after them.", "structure": {"cell": {"a": 6.019, "b": 6.198, "c": 10.291, "alpha": 75.87, "beta": 81.72, "gamma": 70.39}, "sites": [["Mg", "1a", 0, 0, 0], ["Mg", "1g", 0, 0.5, 0.5], ["H", "2i", 0.097, 0.32, 0.1013], ["H", "2i", 0.1208, 0.1528, 0.708], ["H", "2i", 0.179, 0.6276, 0.8784], ["H", "2i", 0.2205, 0.7988, 0.51], ["H", "2i", 0.2647, 0.6067, 0.6446], ["H", "2i", 0.275, 0.1235, 0.3645], ["H", "2i", 0.2583, 0.9388, 0.2911], ["H", "2i", 0.3607, 0.1472, 0.6264], ["H", "2i", 0.3649, 0.1683, 0.8716], ["H", "2i", 0.4453, 0.8915, 0.8905], ["S", "2i", 0.344, 0.5342, 0.2103], ["O", "2i", 0.0321, 0.7381, 0.9069], ["O", "2i", 0.1535, 0.6884, 0.5751], ["O", "2i", 0.1743, 0.7723, 0.1686], ["O", "2i", 0.1896, 0.1931, 0.6179], ["O", "2i", 0.2751, 0.4346, 0.3503], ["O", "2i", 0.3123, 0.0302, 0.9029], ["O", "2i", 0.3327, 0.9568, 0.3639], ["O", "2i", 0.3454, 0.381, 0.1208], ["O", "2i", 0.4166, 0.4437, 0.7946]], "relaxed_in": "r²SCAN+rVV10", "starting_structure": "a measured one from the Crystallography Open Database"}, "values": {"net_doping_per_cm3": [1e+18, 1e+19, 1e+20, 1e+21], "seebeck_coefficient_microvolt_per_K": {"300 K": [790, 592, 393, 193], "600 K": [846, 648, 449, 251], "900 K": [884, 686, 487, 290]}, "seebeck_coefficient_with_scattering_by_density_of_states_microvolt_per_K": {"300 K": [784, 586, 388, 192], "600 K": [857, 658, 460, 264], "900 K": [901, 703, 504, 308]}, "seebeck_coefficient_by_axis_microvolt_per_K": {"best conducting": {"300 K": [789, 590, 392, 190], "600 K": [828, 630, 431, 231], "900 K": [857, 659, 460, 262]}, "second": {"300 K": [793, 595, 396, 198], "600 K": [867, 669, 471, 275], "900 K": [909, 711, 512, 315]}, "third": {"300 K": [789, 591, 392, 193], "600 K": [856, 657, 459, 262], "900 K": [897, 699, 500, 303]}}, "conductivity_over_relaxation_time_1e18_per_ohm_m_s": {"300 K": [0.00061, 0.0061, 0.06, 0.54], "600 K": [0.00036, 0.0036, 0.035, 0.33], "900 K": [0.00028, 0.0028, 0.028, 0.27]}, "conductivity_over_relaxation_time_by_axis_1e18_per_ohm_m_s": {"best conducting": {"300 K": [0.00095, 0.0095, 0.094, 0.85], "600 K": [0.00052, 0.0052, 0.051, 0.48], "900 K": [0.00036, 0.0036, 0.036, 0.34]}, "second": {"300 K": [0.00053, 0.0053, 0.053, 0.47], "600 K": [0.00034, 0.0034, 0.034, 0.32], "900 K": [0.0003, 0.003, 0.03, 0.29]}, "third": {"300 K": [0.00035, 0.0035, 0.035, 0.31], "600 K": [0.00021, 0.0021, 0.021, 0.2], "900 K": [0.00017, 0.0017, 0.017, 0.17]}}, "fermi_level_below_the_valence_band_top_eV": {"300 K": [-0.2, -0.14, -0.08, -0.02], "600 K": [-0.44, -0.32, -0.2, -0.08], "900 K": [-0.69, -0.51, -0.33, -0.15]}, "conductivity_mass_in_electron_masses": {"300 K": [46, 46, 47, 52], "600 K": [79, 79, 79, 84], "900 K": [100, 100, 100, 110]}, "seebeck_mass_in_electron_masses": {"300 K": [9.9, 9.9, 9.9, 9.0], "600 K": [7.7, 7.7, 7.6, 7.4], "900 K": [6.9, 6.9, 6.9, 6.7]}, "highest_power_factor_over_relaxation_time_1e10_W_per_m_K2_s": {"300 K": 2.0, "600 K": 2.1, "900 K": 2.2}, "doping_at_that_power_factor_per_cm3": {"300 K": 1e+21, "600 K": 1e+21, "900 K": 1e+21}, "seebeck_coefficient_at_that_power_factor_microvolt_per_K": {"300 K": 196, "600 K": 251, "900 K": 290}, "gap_of_these_bands_eV": 7.42}, "ground_state": {"method": "r²SCAN+rVV10", "program": "dft", "energy_above_hull_meV_per_atom": 0, "magnetic_order": "none"}, "notes_on_the_results": {"notes": ["The holes are so heavy that they may hop rather than move in bands, which the calculation assumes.", "The bands are r²SCAN's, corrected by a fit to HSE06's own levels at 37 k-points. Near the edges the fit misses a point that is left out of it by about 2 meV, on average.", "The bands have a gap of 7.42 eV, against a gap of 6.16 eV in r²SCAN with spin–orbit coupling.", "Within 0.3 eV of their top, the valence bands have maxima at the zone-boundary point k = (0.5, 0.5, 0) (one valley), at the zone-boundary point k = (0.5, 0.5, 0.5) (one valley, 0.04 eV lower), at the zone-boundary point k = (0, 0.5, 0) (one valley, 0.13 eV lower), at the zone-boundary point k = (0.5, 0.5, 0.5) (one valley, 0.17 eV lower) and further off at other points. Here k is in the reciprocal axes of the conventional cell. Valleys with a barrier of under 15 meV between them count as one. Where two bands cross, the interpolation can make the crossing look like a valley.", "The sums count the calculated bands' states within 1.2 eV of the band edges, with BoltzTraP2's limit on the Fermi function's argument (fd._FD_XMAX) set to 60. For the second set, our script finds the mean squared velocity at each energy in bins of 0.005 meV, on up to eight randomly shifted k-meshes.", "BoltzTraP2 interpolated the bands from 578 k-points that symmetry leaves distinct, and misses further points near the edges by about 1 meV. The crystal's lattice planes lie up to 10.0 Å apart, so each k-point near a band edge was put on a line of 12 across the zone, at right angles to those planes. As a check, the sums were repeated with lines of half as many, and with a Fourier series that is smoother from one line to the next, each time with other random shifts. That changes the given tables of Seebeck coefficients and conductivities by 2% or less, with a coefficient's size taken as at least 86 μV/K and at most 500.", "The highest power factor is sought among the dopings of 10¹⁷ to 10²¹ per cm³ that give the coefficient the carriers' own sign, and leave the Fermi level within 0.5 eV of the gap. At 600 and 900 K it is still rising at one of those limits.", "The remaining notes are on the crystal's structure and ground state.", "Learned potentials relaxed some other structures of this formula and put them higher, and DFT didn't calculate them, so one may still be lower."]}, "run_times": {"this_property": ["r²SCAN single point, 2 runs (42 atoms): 7 s (32 k-points) and 14 s (126 k-points) on 16 vCPUs (AMD EPYC).", "r²SCAN single point with band energies, 2 runs (42 atoms, 32 k-points): 10 s (bands at 30 k-points) and 19 s (bands at 115 k-points) on 16 vCPUs (AMD EPYC).", "r²SCAN+SOC single point with band energies, 5 runs (42 atoms, 32 k-points): from 31 s (bands at 7 k-points) to 2.2 min (bands at 51 k-points) on 16 vCPUs (Intel Xeon), summing to 5.9 min.", "Gaussian-process model of a hybrid's correction to the bands, 3 runs: 1 to 2 s each on 4 vCPUs (AMD EPYC), summing to 4 s.", "HSE06+SOC single point with band energies, 3 runs (42 atoms, 12 k-points, light settings): from 1.8 min (bands at 9 k-points) to 3.0 min (bands at 12 k-points) on 32 vCPUs (Intel Xeon), summing to 6.6 min.", "r²SCAN+SOC single point with band energies, 5 runs (42 atoms, 32 k-points, bands at 83 k-points): 2.1 to 5.6 min each on 16 vCPUs (Intel Xeon), summing to 18 min.", "BoltzTraP2, band interpolation and Boltzmann transport, 3 runs (42 atoms, 15 bands): from 20 s to 34 s (both of those: 578 irreducible k-points) on 4 vCPUs (AMD EPYC), summing to 79 s.", "BoltzTraP2, band interpolation and search for valleys (42 atoms, 15 bands, 169 irreducible k-points): 3 s on 4 vCPUs (AMD EPYC).", "Together these used 10 vCPU-hours."]}}